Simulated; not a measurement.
{"formula": "SrPdPtIn2", "space_group": "P4/nmm", "property": "relaxed structure and formation energy", "method": {"name": "r²SCAN", "program": "our DFT code", "known_error": "On alloys and other crystals with few anions or none in our tests, it missed measured formation enthalpies by 0.05 eV per atom and volumes by 1.5% on average. Its competing phases and elements may have used any of our builds. Put on one zero, their energies agreed within 0.13 meV per atom in nine of ten, but about one magnetic run in fifty ended in another state."}, "notes": ["A learned potential took the relaxation's first steps, and DFT finished it. No distortion of lower symmetry was looked for, except any that an order of spins or orbitals brings, so the crystal may be unstable against one.", "The values with spin–orbit coupling rest on a further run, with no atom moved. All the others leave it out. In our tests on six compounds, our DFT code and VASP differed by 0.01 eV per atom on average in the coupling's effect on the formation energy.", "The hull is built from a list of measured and predicted phases of these elements, in the same method. Most of those were relaxed by a learned potential and then loosely by DFT, which in a few left the potential's cell as it was.", "In our tests the cohesive energies of 22 transition metals missed by 0.4 eV per atom on average, and a compound carries its elements' errors in proportion.", "The states at the Fermi level are averaged over about 0.1 eV.", "A label such as In1 counts that element's sites, in the structure's order.", "The formation energy is relative to fcc Sr (ferromagnetic in r²SCAN, unlike the real metal; the moments lower that metal by about 8 meV per Sr atom), fcc Pd (ferromagnetic in r²SCAN, unlike the real metal; the moments lower that metal by about 10 meV per Pd atom), fcc Pt and tetragonal In.", "Our list of phases has no other structure of this formula, so none was compared."], "structure": {"origin_choice": 2, "cell": {"a": 4.694, "c": 10.629}, "sites": [["Sr", "2c", 0.25, 0.25, 0.2408], ["Pd", "2a", 0.75, 0.25, 0], ["Pt", "2c", 0.25, 0.25, 0.6311], ["In", "2b", 0.75, 0.25, 0.5], ["In", "2c", 0.25, 0.25, 0.8802]], "relaxed_in": "r²SCAN", "before_relaxation": {"source": "a calculated one from the Open Quantum Materials Database", "space_group": "P4/nmm", "origin_choice": 2, "cell": {"a": 4.704, "c": 10.794}, "sites": [["Sr", "2c", 0.25, 0.25, 0.2418], ["Pd", "2a", 0.75, 0.25, 0], ["Pt", "2c", 0.25, 0.25, 0.6331], ["In", "2b", 0.75, 0.25, 0.5], ["In", "2c", 0.25, 0.25, 0.8789]]}}, "values": {"formation_energy_eV_per_atom": -0.766, "energy_above_hull_meV_per_atom": 12, "cohesive_energy_eV_per_atom": 4.04, "band_gap_eV": 0.0, "states_at_fermi_level_per_eV_per_atom": 0.48, "unenhanced_sommerfeld_coefficient_mJ_per_K2_per_mol_of_atoms": 1.12, "density_g_per_cm3": 8.78, "volume_Å3_per_atom": 23.42, "magnetic_order": "none", "formation_energy_with_spin_orbit_eV_per_atom": -0.752, "band_gap_with_spin_orbit_eV": 0.0, "states_at_fermi_level_with_spin_orbit_per_eV_per_atom": 0.47, "dimensions_of_bonding": 3, "is_polar": false, "nearest_neighbours_Å": {"Pt–In": 2.65, "Pd–In": 2.67, "Sr–Pd": 3.47}, "neighbours": {"Sr": "4 Pd at 3.47 Å, 8 In (4 at 3.56 and 4 at 3.62 Å) and 4 Pt at 3.59 Å", "Pd": "4 In at 2.67 Å, 4 Pd at 3.32 Å and 4 Sr at 3.47 Å", "Pt": "5 In (1 at 2.65 and 4 at 2.73 Å) and 4 Sr at 3.59 Å", "In1": "4 Pt at 2.73 Å, 4 In at 3.32 Å and 4 Sr at 3.62 Å [distorted cuboctahedron]", "In2": "1 Pt at 2.65 Å, 4 Pd at 2.67 Å and 4 Sr at 3.56 Å"}, "lowest_mixture_of_other_formulas": [{"formula": "Sr2Pt3In4", "space_group": "P-62m", "share_of_atoms": 0.6, "formation_energy_eV_per_atom": -0.817, "structure_is_from": "the Materials Project"}, {"formula": "SrPd3In2", "space_group": "P6mm", "share_of_atoms": 0.4, "formation_energy_eV_per_atom": -0.719, "structure_is_from": "our own calculations"}], "energy_above_that_mixture_meV_per_atom": 12}, "notes_on_the_results": {"notes": ["The relaxed crystal is itself among the listed phases, one from OQMD.", "No lower state came from starting with parallel spins."]}, "run_times": {"relaxation_and_ground_state": ["The learned potential PET-MAD, first guess at the structure, which DFT may not use (10 atoms): 10 s on 4 vCPUs (Intel Xeon).", "Our DFT code, r²SCAN single point, 5 runs (10 atoms): from 9 s (75 k-points, spin-polarised) to 28 s (384 k-points) on 4 vCPUs (AMD EPYC), summing to 92 s.", "Our DFT code, r²SCAN relaxation, 2 runs (10 atoms, 6 steps): 12 s (192 k-points) and 13 s (384 k-points) on 16 vCPUs (AMD EPYC).", "Our DFT code, r²SCAN single point with band energies (10 atoms, 196 k-points, bands at 121 k-points): 12 s on 16 vCPUs (AMD EPYC).", "Our DFT code, r²SCAN single point with density of states (10 atoms, 72 k-points, 576-point k-mesh for the density of states): 31 s on 4 vCPUs (AMD EPYC).", "Our DFT code, r²SCAN+SOC single point with density of states (10 atoms, 72 k-points, 576-point k-mesh for the density of states): 23 s on 16 vCPUs (AMD EPYC).", "Together these used 25 vCPU-minutes."]}}